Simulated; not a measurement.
{"formula": "CsRb2AgF6", "space_group": "P2_1/c", "property": "electric field gradients and quadrupole couplings", "method": {"name": "r²SCAN", "program": "dft", "known_error": "In our tests on 74 crystals, none a known magnet or with a U, 83 quadrupole couplings lay typically 10% from the measured ones, but small ones can be far off, and in four salts with nearly degenerate d orbitals Fe's Mössbauer splittings were mostly 1.6 to 3 times too large."}, "notes": ["The gradients are for atoms at rest. Vzz is the tensor's principal value of largest size. A coupling is the size of eQVzz/h, for the isotope's tabulated quadrupole moment Q (Stone, IAEA, INDC(NDS)-0833, 2021). A site's number counts its element's sites in the structure's order.", "The gradients are those of the magnetic state, whose order, uneven filling of the orbitals or slight distortion can give a site a gradient or an asymmetry that the structure's symmetry forbids. Where it makes a site's atoms differ, the largest is given. An NQR line leaves out the hyperfine field of that order, which would split it.", "The remaining notes are on the crystal's structure and ground state.", "r²SCAN can choose the wrong magnetic order, or give one to a crystal that really has none."], "caution": "Some of these results are doubtful; see the notes after them.", "structure": {"cell": {"a": 6.493, "b": 6.951, "c": 11.155, "beta": 124.35}, "sites": [["Cs", "2a", 0, 0, 0], ["Rb", "4e", 0.2234, 0.05, 0.7406], ["Ag", "2d", 0.5, 0, 0.5], ["F", "4e", 0.2001, 0.1628, 0.4628], ["F", "4e", 0.2629, 0.74, 0.9144], ["F", "4e", 0.4116, 0.0764, 0.2957]], "relaxed_in": "r²SCAN", "starting_structure": "a calculated one from the Alexandria database"}, "values": {"sites": {"Cs": {"Vzz_1e21_V_per_m2": -6.75, "asymmetry": 0.45, "isotope": "133Cs", "quadrupole_coupling_size_MHz": 0.56, "highest_NQR_line_MHz": 0.117}, "Rb": {"Vzz_1e21_V_per_m2": 3.41, "asymmetry": 0.82, "Vzz_axis": "at 71° to its shortest bond (to F)", "isotope": "87Rb", "quadrupole_coupling_size_MHz": 11.0, "highest_NQR_line_MHz": 6.09}, "Ag": {"Vzz_1e21_V_per_m2": 0.8, "asymmetry": 0.21}, "F1": {"Vzz_1e21_V_per_m2": 12.8, "asymmetry": 0.07}, "F2": {"Vzz_1e21_V_per_m2": 13.2, "asymmetry": 0.06}, "F3": {"Vzz_1e21_V_per_m2": 13.1, "asymmetry": 0.02}}}, "ground_state": {"method": "r²SCAN", "program": "dft", "energy_above_hull_meV_per_atom": 25, "magnetic_order": "antiferromagnetic"}, "notes_on_the_results": {"notes": ["Where the asymmetry is near 1, Vzz's sign and axis say little.", "The remaining notes are on the crystal's structure and ground state.", "Without a U, the gap in r²SCAN of a compound with moments on an open d shell can be several times too narrow."]}, "run_times": {"this_property": ["r²SCAN single point with electric field gradients (40 atoms, 48 k-points, spin-polarised): 40 s on 16 vCPUs (Intel Xeon)."]}}